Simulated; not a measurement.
{"material": "amorphous SiO₂/largely crystalline HfO₂ with an oxide layer of 75% Sn and 25% Lu", "family": "dipole layers between amorphous silica and largely crystalline hafnia", "design": {"dopant": "Lu", "codopant": "Sn", "share": 75}, "added_cations_1e14_per_cm2": {"Lu": 1.81, "Sn": 5.44}, "method": "Learned potentials made this structure. NEP89 quenched the two films, and PET-MAD relaxed them, and then, with every mass set to 25 u, melted the middle of the stack at 5000 K, held it at 3200 K for 4.5 ps, cooled it to 1400 K in 9 ps and then to 100 K, and relaxed it. r²SCAN at 500 eV (PAW, Γ point, dipole correction) then relaxed it for up to 12 steps, towards 0.12 eV/Å. Atoms tagged 0 stayed where the potentials put them, and those tagged 2 moved as one body. The undoped stacks' and crystalline oxides' values were calculated beforehand in the DFT code, with the same PAW files. A threshold shift is the vacuum step of a blank, which is the same stack with a layer of HfO₂, less this stack's.", "check_against_measurements": "This method missed its check: for six elements, differences between mean shifts were 0.32 V off, where 0.25 was allowed and predicting no change gives 0.44. That supports a large change's direction, and not its size. The other quantities are unchecked. No measured shift was compared for Lu. No measured shift was compared for Sn.", "limits": "There is no silicon channel, gate metal or fixed charge, and the layer was put at the interface by hand. The potentials have no explicit long-range electrostatics. PET-MAD's energies favour large dipoles more than r²SCAN's do, so it probably exaggerates differences between layers. The slab's free faces can set its gap. The melt's height is fixed by an assumed volume for each oxide, which the added thickness mostly repeats.", "note": "This is one small glass. Its step scatters from glass to glass by 0.6 to 1.2 V, depending on the layer, so only the mean of many is a prediction. A state's shares are as the DFT code divides it among the atoms, and another division would give other shares.", "zero_of_the_shifts": "The blank only adds HfO₂ to HfO₂, which should shift nothing, yet its vacuum step lies 0.26 ± 0.05 V from that of the stack with no layer, for an unknown cause. So the zero of these shifts is unsure by about that much, and those from the blank were mostly more negative than the measured ones. This layer's mean shift is negative from the blank and positive from the stack with no layer, so the calculation doesn't show which way it moves a threshold.", "threshold_shift_of_all_cells_V": {"mean": -0.09, "standard_error": 0.071, "cells": 122, "mean_from_the_stack_with_no_layer": 0.162}, "r2SCAN": {"vacuum_step_hafnia_less_silica_eV": 0.822, "slab_gap_eV": 2.496, "highest_filled_state_shares": {"Si": 0.0, "O": 0.95, "Hf": 0.05, "Sn": 0.0, "Lu": 0.0}, "lowest_empty_state_shares": {"Si": 0.03, "O": 0.6, "Hf": 0.06, "Sn": 0.3, "Lu": 0.02}, "threshold_shift_V": -1.218, "largest_force_left_eV_per_angstrom": 0.087, "dopants": {"Lu": {"effective_coordination_number": 4.85, "oxygen_bond_angstrom": 2.227, "share_of_its_oxygens_on_Si": 0.58, "share_of_its_oxygens_on_Hf": 0.67}, "Sn": {"effective_coordination_number": 5.19, "oxygen_bond_angstrom": 2.05, "share_of_its_oxygens_on_Si": 0.2, "share_of_its_oxygens_on_Hf": 0.76}}, "Si_O_Si_bridges": 42, "oxygens_on_one_Si": 12, "O_O_bonds": 0}, "structure_from_the_learned_potentials": {"cell_angstrom": [10.5, 10.5, 30.0], "elements": "Si O O Si Si Si Si O O Si Si O Si O O O O O O Si O O Si O O O O Si O Si O Si O O O O O O Si O O O Si O Si O Si Si O Si O Si Si O O Si O O O O O O O Si O Si O O O O O O O O O O Hf O O O O O O Hf Hf O Hf Hf Hf Hf O Hf O O Hf Hf Hf O O O O O O Hf Hf O O O O O O O Hf O O Hf O O O O O Hf O Hf O O O O O O O Hf O Hf O Hf Hf O O O Hf O Hf Hf Sn Sn O O O O O O O Sn Lu O O Sn Sn Sn O O O O Lu O O", "tags": "11100111110010101000110110011010100010101011100001110010100110110111010111121121121111111211121121112122112111212211122121112212122112112111221111111111111111111111111", "positions_angstrom": [[8.217, 0.526, 12.87], [3.243, 2.057, 10.023], [2.928, 8.434, 11.794], [3.596, 3.694, 6.519], [5.059, 10.08, 8.338], [9.008, 4.753, 11.72], [2.478, 7.481, 13.023], [4.744, 10.213, 13.799], [9.211, 1.034, 11.71], [8.358, 1.219, 15.627], [6.963, 6.134, 8.106], [6.933, 4.547, 8.396], [10.496, 0.154, 11.196], [4.485, 0.013, 5.128], [4.094, 4.268, 10.76], [4.47, 0.942, 7.642], [3.353, 2.292, 12.832], [0.477, 1.61, 7.786], [4.698, 9.013, 7.191], [1.615, 8.083, 6.977], [3.235, 5.989, 12.707], [10.222, 5.828, 9.242], [4.222, 6.594, 6.471], [0.07, 4.316, 11.371], [8.094, 3.948, 10.623], [10.227, 4.294, 7.128], [6.672, 10.283, 8.505], [4.221, 9.231, 11.18], [10.042, 5.287, 15.079], [5.058, 1.201, 6.125], [8.433, 3.405, 18.094], [3.952, 9.093, 5.727], [10.165, 10.473, 9.629], [4.401, 7.62, 5.191], [2.312, 8.982, 5.768], [0.42, 6.954, 6.905], [7.276, 7.862, 17.202], [8.428, 6.353, 7.403], [4.301, 3.183, 9.561], [5.656, 6.439, 7.214], [6.366, 6.033, 12.128], [4.059, 3.789, 8.066], [2.929, 1.44, 11.499], [1.388, 0.959, 11.478], [7.276, 3.301, 9.355], [4.502, 2.638, 5.674], [7.608, 0.792, 7.606], [0.862, 3.185, 7.603], [8.03, 2.126, 8.478], [5.986, 7.015, 10.915], [0.018, 9.253, 11.998], [0.793, 4.912, 10.029], [9.959, 5.845, 7.644], [2.048, 3.235, 6.502], [4.471, 6.731, 10.386], [10.395, 0.1, 8.039], [6.885, 6.959, 9.559], [1.39, 3.783, 9.029], [3.802, 5.15, 5.87], [4.335, 9.388, 9.585], [4.004, 0.245, 11.589], [8.996, 0.065, 7.177], [8.87, 10.382, 20.137], [3.466, 5.688, 11.071], [0.916, 9.347, 7.778], [9.524, 3.782, 14.622], [5.833, 2.67, 9.767], [5.644, 8.503, 11.682], [6.688, 1.162, 6.29], [2.002, 5.877, 10.453], [2.917, 7.122, 7.386], [9.055, 6.372, 11.857], [6.839, 10.42, 18.462], [1.533, 3.347, 20.041], [9.149, 7.785, 20.94], [6.771, 0.298, 24.872], [5.384, 0.673, 17.264], [1.286, 0.872, 17.837], [8.701, 6.074, 23.232], [9.484, 5.971, 17.806], [2.623, 4.186, 15.84], [9.965, 4.034, 22.49], [7.365, 5.299, 15.969], [9.591, 7.87, 13.101], [0.4, 7.186, 18.863], [4.864, 5.355, 17.037], [2.6, 1.422, 19.42], [5.306, 6.517, 20.307], [0.243, 2.383, 21.59], [5.299, 5.874, 23.741], [6.278, 6.065, 22.01], [5.668, 2.22, 21.873], [2.897, 8.055, 14.458], [3.611, 9.466, 23.7], [7.899, 8.876, 19.28], [10.374, 5.973, 22.011], [7.638, 7.652, 22.526], [3.979, 1.326, 15.634], [6.69, 2.364, 20.144], [8.494, 2.857, 15.466], [6.683, 4.876, 24.715], [9.166, 0.665, 16.921], [0.403, 7.575, 22.996], [5.531, 9.917, 23.681], [3.077, 8.811, 19.547], [6.608, 8.168, 20.643], [7.445, 2.741, 22.782], [4.538, 7.662, 18.664], [3.693, 7.619, 21.243], [1.224, 8.308, 20.364], [2.023, 2.537, 22.616], [3.856, 5.041, 19.852], [2.775, 0.609, 22.444], [6.097, 7.945, 23.852], [6.591, 5.632, 19.084], [8.072, 1.588, 19.12], [3.908, 2.353, 20.746], [6.416, 0.33, 22.064], [4.657, 4.161, 22.718], [1.2, 0.733, 20.741], [3.544, 6.606, 24.244], [2.973, 4.094, 21.538], [3.805, 0.048, 18.34], [6.535, 5.392, 14.054], [8.58, 9.332, 23.143], [9.924, 0.866, 22.587], [0.483, 3.09, 14.333], [8.936, 2.461, 24.821], [9.619, 2.577, 19.969], [1.872, 5.7, 22.209], [4.491, 1.352, 23.268], [6.763, 4.323, 17.642], [3.118, 2.702, 17.867], [8.213, 0.99, 23.702], [1.552, 5.663, 18.142], [10.261, 9.443, 21.768], [8.337, 4.117, 23.917], [0.444, 3.266, 17.069], [3.501, 10.322, 20.749], [10.364, 5.606, 20.091], [2.494, 7.733, 22.999], [1.49, 9.664, 22.748], [1.836, 2.222, 16.272], [10.284, 4.101, 18.688], [3.193, 4.677, 17.882], [5.095, 1.788, 13.833], [0.968, 6.938, 13.216], [5.453, 6.945, 14.817], [10.005, 8.371, 15.438], [5.611, 3.679, 14.143], [4.927, 9.193, 16.218], [1.749, 8.52, 17.814], [9.631, 8.624, 18.15], [0.298, 9.785, 16.902], [6.339, 8.842, 14.119], [5.952, 2.514, 17.544], [9.057, 0.711, 14.263], [3.317, 9.866, 15.15], [5.383, 7.298, 16.86], [8.82, 6.836, 16.16], [8.017, 9.381, 12.879], [6.809, 0.657, 15.602], [1.516, 0.149, 15.4], [7.981, 7.152, 14.269], [1.582, 4.9, 14.263], [6.79, 1.27, 12.84], [8.59, 4.182, 13.243]]}, "structure_after_r2SCAN": {"cell_angstrom": [10.5, 10.5, 30.0], "elements": "Si O O Si Si Si Si O O Si Si O Si O O O O O O Si O O Si O O O O Si O Si O Si O O O O O O Si O O O Si O Si O Si Si O Si O Si Si O O Si O O O O O O O Si O Si O O O O O O O O O O Hf O O O O O O Hf Hf O Hf Hf Hf Hf O Hf O O Hf Hf Hf O O O O O O Hf Hf O O O O O O O Hf O O Hf O O O O O Hf O Hf O O O O O O O Hf O Hf O Hf Hf O O O Hf O Hf Hf Sn Sn O O O O O O O Sn Lu O O Sn Sn Sn O O O O Lu O O", "tags": "11100111110010101000110110011010100010101011100001110010100110110111010111121121121111111211121121112122112111212211122121112212122112112111221111111111111111111111111", "positions_angstrom": [[8.173, 0.456, 12.755], [3.232, 2.048, 9.97], [2.942, 8.423, 11.762], [3.596, 3.694, 6.519], [5.059, 10.08, 8.338], [9.024, 4.738, 11.678], [2.474, 7.447, 12.965], [4.697, 10.106, 13.695], [9.19, 1.01, 11.638], [8.303, 1.141, 15.494], [6.963, 6.134, 8.106], [6.933, 4.547, 8.396], [10.489, 0.142, 11.168], [4.485, 0.013, 5.128], [4.086, 4.249, 10.743], [4.47, 0.942, 7.642], [3.325, 2.28, 12.775], [0.477, 1.61, 7.786], [4.698, 9.013, 7.191], [1.615, 8.083, 6.977], [3.262, 5.972, 12.638], [10.224, 5.822, 9.237], [4.222, 6.594, 6.471], [0.114, 4.326, 11.379], [8.156, 3.916, 10.566], [10.227, 4.294, 7.128], [6.672, 10.283, 8.505], [4.234, 9.232, 11.174], [10.012, 5.211, 14.942], [5.058, 1.201, 6.125], [8.388, 3.337, 17.938], [3.952, 9.093, 5.727], [10.152, 10.439, 9.61], [4.401, 7.62, 5.191], [2.312, 8.982, 5.768], [0.42, 6.954, 6.905], [7.236, 7.801, 16.988], [8.428, 6.353, 7.403], [4.306, 3.169, 9.548], [5.656, 6.439, 7.214], [6.344, 5.965, 12.011], [4.059, 3.789, 8.066], [2.908, 1.436, 11.445], [1.37, 0.964, 11.413], [7.28, 3.296, 9.342], [4.502, 2.638, 5.674], [7.608, 0.792, 7.606], [0.862, 3.185, 7.603], [8.03, 2.126, 8.478], [5.982, 7.01, 10.857], [0.046, 9.249, 11.972], [0.807, 4.921, 10.02], [9.959, 5.845, 7.644], [2.048, 3.235, 6.502], [4.48, 6.714, 10.289], [10.395, 0.1, 8.039], [6.907, 6.99, 9.522], [1.39, 3.783, 9.029], [3.802, 5.15, 5.87], [4.345, 9.37, 9.572], [4.003, 0.26, 11.518], [8.996, 0.065, 7.177], [8.836, 10.282, 19.944], [3.487, 5.688, 11.01], [0.916, 9.347, 7.778], [9.48, 3.705, 14.516], [5.838, 2.665, 9.761], [5.644, 8.47, 11.638], [6.688, 1.162, 6.29], [2.021, 5.889, 10.4], [2.917, 7.122, 7.386], [9.053, 6.345, 11.795], [6.793, 10.326, 18.305], [1.473, 3.272, 19.842], [9.085, 7.69, 20.749], [6.704, 0.219, 24.675], [5.335, 0.578, 17.144], [1.217, 0.809, 17.654], [8.634, 5.995, 23.035], [9.454, 5.895, 17.636], [2.603, 4.072, 15.626], [9.898, 3.955, 22.294], [7.353, 5.207, 15.814], [9.594, 7.854, 13.045], [0.394, 7.092, 18.633], [4.829, 5.254, 16.828], [2.529, 1.356, 19.242], [5.258, 6.434, 20.124], [0.17, 2.304, 21.422], [5.231, 5.796, 23.544], [6.211, 5.982, 21.811], [5.604, 2.143, 21.684], [2.848, 7.976, 14.423], [3.544, 9.387, 23.503], [7.866, 8.779, 19.1], [10.304, 5.9, 21.814], [7.57, 7.574, 22.329], [3.941, 1.249, 15.502], [6.645, 2.281, 19.958], [8.434, 2.773, 15.334], [6.616, 4.797, 24.518], [9.102, 0.585, 16.787], [0.336, 7.496, 22.799], [5.464, 9.838, 23.484], [3.029, 8.73, 19.367], [6.547, 8.08, 20.433], [7.378, 2.662, 22.585], [4.474, 7.565, 18.472], [3.647, 7.531, 21.044], [1.172, 8.227, 20.146], [1.956, 2.458, 22.42], [3.817, 4.941, 19.651], [2.708, 0.53, 22.247], [6.029, 7.866, 23.655], [6.546, 5.579, 18.87], [8.026, 1.504, 18.936], [3.84, 2.265, 20.561], [6.349, 0.251, 21.867], [4.59, 4.082, 22.521], [1.147, 0.67, 20.558], [3.477, 6.527, 24.047], [2.905, 4.016, 21.36], [3.727, -0.036, 18.148], [6.491, 5.314, 13.936], [8.512, 9.253, 22.946], [9.856, 0.787, 22.39], [0.419, 2.998, 14.171], [8.868, 2.382, 24.624], [9.574, 2.472, 19.779], [1.804, 5.621, 22.012], [4.424, 1.273, 23.071], [6.718, 4.232, 17.472], [3.071, 2.619, 17.678], [8.146, 0.911, 23.505], [1.559, 5.624, 17.895], [10.196, 9.359, 21.589], [8.27, 4.038, 23.72], [0.386, 3.204, 16.88], [3.441, 10.234, 20.555], [10.381, 5.536, 19.884], [2.427, 7.654, 22.802], [1.422, 9.585, 22.551], [1.775, 2.154, 16.085], [10.247, 4.004, 18.528], [3.169, 4.585, 17.685], [5.074, 1.689, 13.745], [0.969, 6.879, 13.095], [5.421, 6.887, 14.675], [9.97, 8.298, 15.24], [5.614, 3.576, 14.03], [4.911, 9.115, 16.108], [1.726, 8.468, 17.577], [9.596, 8.529, 17.933], [0.262, 9.722, 16.733], [6.362, 8.814, 14.12], [5.935, 2.411, 17.378], [9.015, 0.619, 14.149], [3.285, 9.783, 15.078], [5.345, 7.199, 16.709], [8.788, 6.752, 16.0], [7.997, 9.316, 12.763], [6.756, 0.562, 15.442], [1.471, 0.08, 15.224], [7.945, 7.082, 14.138], [1.549, 4.806, 14.046], [6.745, 1.19, 12.706], [8.541, 4.132, 13.154]]}, "run_times": ["melt and quench of 2 cells with the learned potential PET-MAD, 64 runs (167 atoms): 2,305 to 6,877 s each on 4 vCPUs (AMD EPYC, Intel Xeon).", "r²SCAN relaxation, 128 runs (167 atoms): 154 to 1,148 s each on 16 vCPUs (AMD EPYC, Intel Xeon).", "HSE06 single point, 4 runs (167 atoms): 559 to 958 s each on 16 vCPUs (AMD EPYC, Intel Xeon)."]}